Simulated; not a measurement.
{"material": "amorphous Al₅₅Si₄₅ oxynitride with 6% N", "family": "silicate glasses and oxynitrides", "design": {"base": "Al", "second": "Si", "second_percent": 45, "third": null, "third_percent": 0, "fourth": null, "fourth_percent": 0, "nitrogen": 6}, "nominal_atomic_percent": {"Al": 20.56, "N": 3.76, "O": 58.86, "Si": 16.82}, "method": "One cell of this glass, which learned potentials quenched from the melt and DFT then relaxed. One cell's values scatter about the glass's. Springs kept the hot anions from pairing. So fast a quench leaves more disorder than a real glass has, and the composition may really crystallise or unmix. VASP then calculated the cells in r²SCAN+rVV10 at one k-point, without spin. A learned potential proposes how the ions follow a strain or a field, and directions in which it slides are pinned. That can leave one cell's modulus a fifth too high. The moduli are Voigt's averages, an upper bound. Neighbours are counted within 1.32 times the cation's usual distance to its three nearest anions, and their means are over the cations. The mean bond length averages each kind of bond's median. The formation energy is from the elements' crystals and molecules, with no correction. The electrons' responses are plain r²SCAN's. The spectrum is of independent electrons on a finer mesh, with the empty bands raised by HSE06's shift. Tauc's line is fitted where α is 30,000 to 200,000 per cm, and no gap is given where it ends well below the cells' lowest transitions. The index is at 633 nm, from ε∞ in a finite field, with that spectrum's dispersion.", "check_against_measurements": {"summary": "Against measurements on dense films and bulk glasses of oxides and oxynitrides, this method's mean error, and its root-mean-square error in a change, were: density 1% low and 5% (45 cases); Young's modulus 18% low and 21% (29 cases); index 1% high and 3% (34 cases); dielectric constant κ 3% low and 37% (76 cases); Tauc gap 13% low and 23% (31 cases, and 1 with no value). Over amorphous materials of all sorts, they were 1% high and 2% for 50 bond lengths, and 1% high and 13% for 53 coordination numbers. No formation energy or thermal conductivity was compared.", "properties": {"density": {"bar": "met", "least_change_taken_as_resolved": "12%"}, "Young's modulus": {"bar": "missed, with an error in a change of 21% (23% among films), against a bar of 11% and 64% for predicting no change", "least_change_taken_as_resolved": "26%"}, "refractive index": {"bar": "missed, with an error in a change of 4.1% among films, against a bar of 3.5% and 19% for predicting no change", "least_change_taken_as_resolved": "7%"}, "dielectric constant κ": {"bar": "missed, with an error in a change of 37% (45% among films), against a bar of 15% and 90% for predicting no change", "least_change_taken_as_resolved": "45%"}, "Tauc gap": {"bar": "missed, with an error in a change of 23%, against a bar of 9% and 39% for predicting no change", "least_change_taken_as_resolved": "26%"}, "mean bond length": {"bar": "missed, with an error in a change of 2.7% among films, against a bar of 2% and 22% for predicting no change", "least_change_taken_as_resolved": "4%"}, "mean coordination number": {"bar": "missed, with an error in a change of 13% (15% among films), against a bar of 10% and 69% for predicting no change", "least_change_taken_as_resolved": "17%"}}}, "atoms_in_the_cell": {"Al": 20, "N": 4, "O": 58, "Si": 17}, "density_g_per_cm3": 2.7, "youngs_modulus_gpa": 109.389, "mean_coordination": 4.27, "mean_bond_length_angstrom": 1.737, "formation_energy_ev_per_atom": -2.935, "static_dielectric_constant": 6.572, "refractive_index": 1.601, "tauc_gap_ev": 6.008, "bulk_modulus_gpa": 89.781, "shear_modulus_gpa": 42.172, "electronic_dielectric_constant": 2.526, "hse06_gap_between_levels_at_gamma_ev": 5.321, "failures": [], "structure_from_the_learned_potential": {"cubic_cell_side_angstrom": 10.732, "positions_angstrom": {"Al": [[6.428, 3.081, 9.889], [5.029, 8.374, 4.642], [9.325, 5.159, 4.393], [6.267, 7.065, 1.954], [4.037, 2.304, 1.072], [10.225, 8.456, 6.494], [3.291, 3.441, 4.034], [1.424, 5.501, 5.715], [2.146, 9.471, 1.149], [4.886, 2.395, 7.164], [1.688, 6.192, 0.42], [7.775, 9.114, 2.98], [7.99, 10.055, 6.422], [4.773, 4.836, 1.377], [5.354, 10.052, 0.908], [8.337, 5.119, 9.381], [8.801, 2.186, 0.389], [0.257, 5.467, 2.384], [7.899, 4.175, 1.758], [2.471, 8.535, 5.621]], "N": [[2.242, 6.912, 6.931], [2.903, 5.059, 4.653], [7.857, 2.355, 1.961], [1.15, 1.396, 6.919]], "O": [[9.359, 9.428, 3.584], [6.65, 4.57, 8.924], [1.369, 10.007, 10.416], [6.96, 10.398, 2.025], [4.567, 6.155, 2.632], [9.501, 4.52, 8.317], [1.158, 6.314, 9.449], [5.834, 3.735, 6.575], [10.547, 6.666, 6.878], [6.279, 8.172, 3.287], [6.086, 7.427, 5.637], [5.329, 7.952, 0.657], [5.11, 3.487, 0.219], [8.428, 8.309, 6.483], [1.238, 3.074, 9.158], [3.294, 3.032, 7.435], [10.49, 2.151, 0.403], [2.496, 10.243, 5.73], [5.97, 1.597, 3.754], [2.614, 2.027, 4.661], [7.322, 10.697, 7.829], [3.706, 10.095, 1.316], [8.332, 6.526, 4.594], [9.13, 4.005, 5.617], [1.101, 9.333, 2.531], [5.915, 10.208, 9.998], [0.967, 4.469, 0.797], [5.143, 1.045, 6.182], [7.458, 5.896, 7.076], [2.554, 7.822, 0.518], [0.815, 4.022, 6.764], [2.419, 2.209, 0.574], [0.365, 8.613, 8.237], [9.438, 2.157, 7.348], [9.295, 4.787, 2.641], [8.058, 7.807, 1.644], [7.14, 10.362, 4.971], [8.559, 6.62, 10.121], [3.769, 5.774, 0.136], [5.607, 1.888, 8.737], [1.975, 6.089, 2.331], [3.95, 7.797, 9.043], [4.004, 3.495, 2.437], [0.616, 8.59, 5.086], [3.299, 7.72, 4.189], [4.794, 5.935, 7.539], [9.704, 8.904, 10.548], [0.517, 0.446, 4.349], [4.716, 10.027, 4.237], [9.769, 10.332, 6.516], [6.562, 5.32, 1.623], [10.216, 0.232, 8.929], [5.371, 1.207, 1.252], [0.298, 5.55, 4.262], [8.198, 3.899, 10.715], [4.114, 8.456, 6.454], [7.595, 1.59, 9.963], [10.575, 6.779, 1.184]], "Si": [[6.112, 5.041, 7.417], [0.2, 9.667, 3.792], [1.751, 0.845, 5.358], [9.816, 3.709, 7.006], [6.6, 0.557, 9.089], [1.746, 2.834, 7.646], [3.164, 6.244, 3.463], [1.1, 2.963, 0.062], [6.643, 1.294, 2.31], [3.998, 7.39, 10.606], [3.879, 7.255, 7.507], [0.931, 6.992, 8.052], [9.244, 7.51, 0.525], [7.561, 7.012, 5.897], [5.668, 0.404, 4.836], [10.363, 0.842, 7.437], [0.081, 9.632, 9.621]]}}, "structure_relaxed_by_dft": {"cubic_cell_side_angstrom": 10.716, "positions_angstrom": {"Al": [[6.426, 3.07, 9.883], [5.016, 8.371, 4.639], [9.31, 5.149, 4.37], [6.257, 7.049, 1.967], [4.033, 2.301, 1.078], [10.208, 8.442, 6.48], [3.273, 3.448, 4.031], [1.409, 5.512, 5.706], [2.144, 9.459, 1.145], [4.882, 2.393, 7.15], [1.694, 6.178, 0.421], [7.757, 9.097, 2.991], [7.981, 10.037, 6.399], [4.766, 4.83, 1.375], [5.358, 10.033, 0.914], [8.32, 5.106, 9.365], [8.791, 2.164, 0.386], [0.264, 5.456, 2.378], [7.895, 4.166, 1.746], [2.469, 8.527, 5.618]], "N": [[2.251, 6.915, 6.931], [2.902, 5.065, 4.66], [7.853, 2.35, 1.954], [1.143, 1.397, 6.914]], "O": [[9.341, 9.408, 3.594], [6.639, 4.552, 8.908], [1.369, 9.988, 10.394], [6.955, 10.378, 2.025], [4.566, 6.15, 2.629], [9.492, 4.53, 8.297], [1.155, 6.301, 9.439], [5.826, 3.732, 6.549], [10.551, 6.649, 6.84], [6.262, 8.166, 3.29], [6.058, 7.384, 5.616], [5.331, 7.937, 0.665], [5.102, 3.483, 0.22], [8.413, 8.291, 6.454], [1.235, 3.084, 9.145], [3.292, 3.032, 7.418], [10.479, 2.137, 0.403], [2.485, 10.229, 5.729], [5.967, 1.603, 3.756], [2.616, 2.027, 4.656], [7.319, 10.671, 7.809], [3.707, 10.069, 1.316], [8.308, 6.51, 4.569], [9.11, 3.995, 5.594], [1.097, 9.328, 2.519], [5.909, 10.181, 9.984], [0.974, 4.458, 0.804], [5.136, 1.035, 6.18], [7.451, 5.892, 7.069], [2.546, 7.812, 0.521], [0.813, 4.018, 6.748], [2.421, 2.192, 0.569], [0.34, 8.59, 8.229], [9.411, 2.16, 7.34], [9.291, 4.777, 2.621], [8.045, 7.794, 1.654], [7.118, 10.324, 4.949], [8.539, 6.606, 10.108], [3.756, 5.765, 0.14], [5.603, 1.885, 8.72], [1.976, 6.085, 2.324], [3.951, 7.802, 9.038], [3.995, 3.497, 2.439], [0.621, 8.577, 5.077], [3.289, 7.721, 4.182], [4.789, 5.93, 7.547], [9.677, 8.898, 10.538], [0.511, 0.455, 4.341], [4.691, 10.022, 4.217], [9.756, 10.311, 6.504], [6.556, 5.307, 1.622], [10.187, 0.234, 8.919], [5.367, 1.205, 1.26], [0.296, 5.553, 4.249], [8.188, 3.881, 10.687], [4.124, 8.456, 6.445], [7.588, 1.573, 9.945], [10.559, 6.77, 1.18]], "Si": [[6.104, 5.034, 7.406], [0.202, 9.655, 3.789], [1.745, 0.851, 5.356], [9.797, 3.71, 6.988], [6.589, 0.549, 9.069], [1.742, 2.837, 7.635], [3.159, 6.242, 3.46], [1.102, 2.954, 0.065], [6.644, 1.294, 2.312], [3.995, 7.385, 10.599], [3.883, 7.257, 7.503], [0.932, 6.975, 8.04], [9.224, 7.497, 0.53], [7.542, 6.996, 5.877], [5.651, 0.405, 4.825], [10.338, 0.844, 7.427], [0.074, 9.617, 9.605]]}}, "run_times": ["melt and quench on the learned potential PET-MAD-S 1.6, 6 runs (99 to 104 atoms): 7,031 to 8,059 s each on 4 vCPUs (AMD EPYC).", "r²SCAN+rVV10 relaxation in VASP, 6 runs (99 to 104 atoms): 172 to 389 s each on 16 vCPUs (AMD EPYC, Intel Xeon).", "r²SCAN response to a field in VASP, 4 runs (99 to 104 atoms): 761 to 1,261 s each on 16 vCPUs (AMD EPYC, Intel Xeon).", "r²SCAN+rVV10 force constants in VASP, 4 runs (99 to 104 atoms): 368 to 844 s each on 16 vCPUs (AMD EPYC, Intel Xeon).", "r²SCAN+rVV10 elastic constants in VASP, 6 runs (99 to 104 atoms): 587 to 1,100 s each on 16 vCPUs (AMD EPYC, Intel Xeon).", "HSE06 levels in VASP, 4 runs (99 to 104 atoms): 102 to 141 s each on 16 vCPUs (AMD EPYC, Intel Xeon).", "r²SCAN optical spectrum in VASP, 4 runs (99 to 104 atoms): 335 to 891 s each on 16 vCPUs (AMD EPYC, Intel Xeon).", "r²SCAN response to a field in VASP (again, by damped steps, as the Born charges had missed their sum rule) (102 atoms): 1,218 s on 16 vCPUs (AMD EPYC)."]}